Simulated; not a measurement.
{"material": "amorphous Mg₀.₆Sc₀.₄O₁.₂ on GaN", "family": "amorphous insulators on GaN and silicon carbide", "design": {"channel": "GaN", "host": "Mg", "guest": "Sc", "share": 0.4, "nitrogen": 0}, "what": "one cell of amorphous Mg₀.₆Sc₀.₄O₁.₂", "formula": "Mg33Sc22O66", "method": "Quenched from the melt with the learned potential PET-MAD, which also gave the vibrations, and relaxed with its cell in r²SCAN (our DFT code). The gap with vibrations is from one snapshot, so its difference from the gap at rest is noisy. A gap is at Γ. It passes over one filled level for every 20 anions, and up to as many empty ones that are spread over fewer than ten atoms. The optical permittivity is from r²SCAN in VASP.", "check_against_measurements": {"summary": "Barriers for holes were compared with 18 photoemission values from three groups, mostly of simple oxides on GaN. A change of insulator within one group's values was 0.63 eV off, against 1.03 eV for predicting no change, but among the metal oxides alone it was hardly better than predicting no change. Barriers for electrons failed the same check (1.6 eV off, no better than no change), and oxynitrides, the interface's own dipole and the other properties are unchecked.", "properties": {"barrier for holes": {"bar": "missed, with an error in a change of 0.63 eV, where 0.5 was allowed and predicting no change gives 1.03", "least_change_taken_as_resolved": "0.65 eV"}}, "failed": {"barrier for electrons": "an error in a change of 1.63 eV, against a bar of 0.50 and 1.60 for predicting no change"}}, "known_limit": "Against 12 measured cases on GaN and SiC, ten of this method's conduction edges were within about 0.8 eV, as often high as low. MgO's was about 3 eV too low, and that of an oxide of Al and Ti 1.5 eV too high. So a change in the barrier for electrons between insulators was no better than predicting none.", "caveats": ["By our own rule, a cell is partly crystallised if its cations' strongest Bragg peak is over half a perfect crystal's. Glassy ones have 0.15 to 0.4 of it, and some lie between.", "The hybrid's gaps of these glasses can miss those of real films by about 2 eV either way. Silica's is 9.9 eV against a measured 8.9 (Afanas'ev and Stesmans, 2000), and MgO's barriers on GaN are 2.3 eV for holes and 0.1 for electrons, against a measured 1.2 and 2.8 (Supardan and colleagues, 2019)."], "quench_ps": 14.4, "partly_crystallised": false, "density_g_cm3": 3.291, "optical_permittivity_zz": 3.454, "gap_ev": {"r2scan": 4.104, "hse06": 5.09, "dielectric_dependent_pbe0": 6.195, "dielectric_dependent_pbe0_with_vibrations": 6.008}, "cations": {"Mg": {"anions_around": 4.758, "median_bond_angstrom": 2.039}, "Sc": {"anions_around": 5.727, "median_bond_angstrom": 2.104}}, "largest_force_left_ev_angstrom": 0.032, "structure_from_learned_potential": {"lattice_angstrom": [[11.302, 0.0, 0.0], [0.0, 11.302, 0.0], [0.0, 0.0, 11.302]], "sites_fractional": [["O", 0.8468, 0.3487, 0.6346], ["O", 0.3245, 0.6345, 0.077], ["O", 0.298, 0.2375, 0.6215], ["O", 0.8828, 0.9499, 0.6819], ["O", 0.445, 0.7134, 0.7793], ["O", 0.7066, 0.1375, 0.7697], ["O", 0.8404, 0.4867, 0.4483], ["Sc", 0.6499, 0.3106, 0.0596], ["Sc", 0.8196, 0.5447, 0.6314], ["Sc", 0.1468, 0.1891, 0.7096], ["O", 0.037, 0.4145, 0.2014], ["O", 0.6246, 0.6208, 0.4544], ["O", 0.963, 0.6315, 0.568], ["O", 0.3991, 0.5205, 0.5409], ["Mg", 0.4318, 0.9453, 0.6284], ["O", 0.6275, 0.3466, 0.4504], ["Mg", 0.5657, 0.0139, 0.4301], ["Mg", 0.3749, 0.5442, 0.3718], ["Sc", 0.4916, 0.3096, 0.3166], ["Sc", 0.174, 0.496, 0.1011], ["O", 0.6468, 0.8999, 0.8269], ["Sc", 0.0027, 0.9355, 0.8095], ["Sc", 0.4006, 0.8052, 0.123], ["Mg", 0.075, 0.633, 0.7114], ["Mg", 0.5411, 0.4158, 0.8336], ["Sc", 0.7183, 0.6526, 0.0943], ["Mg", 0.6836, 0.7837, 0.4933], ["Sc", 0.2746, 0.0256, 0.9054], ["O", 0.3852, 0.9519, 0.2368], ["Mg", 0.7688, 0.5101, 0.899], ["Mg", 0.5567, 0.4694, 0.5704], ["Mg", 0.9392, 0.3491, 0.4821], ["Sc", 0.7863, 0.8531, 0.9433], ["O", 0.9057, 0.2203, 0.3676], ["Sc", 0.6311, 0.7082, 0.7586], ["Sc", 0.4694, 0.5238, 0.1079], ["Mg", 0.5445, 0.7117, 0.3195], ["O", 0.4707, 0.3275, 0.1322], ["O", 0.5705, 0.1421, 0.2995], ["O", 0.1575, 0.5934, 0.8685], ["Sc", 0.2303, 0.0262, 0.1818], ["O", 0.2656, 0.2008, 0.8544], ["Mg", 0.9545, 0.0251, 0.0915], ["O", 0.7322, 0.3379, 0.222], ["O", 0.3518, 0.1092, 0.0666], ["Mg", 0.9882, 0.6226, 0.939], ["Sc", 0.6965, 0.4864, 0.3447], ["O", 0.7633, 0.3368, 0.9166], ["O", 0.1291, 0.3727, 0.7138], ["Mg", 0.3259, 0.8812, 0.3977], ["Mg", 0.9126, 0.8, 0.5962], ["O", 0.7909, 0.6172, 0.2566], ["Mg", 0.8837, 0.65, 0.4032], ["Mg", 0.2832, 0.1599, 0.4636], ["O", 0.6567, 0.1294, 0.0415], ["O", 0.3, 0.8414, 0.9517], ["O", 0.1629, 0.0089, 0.7635], ["O", 0.7611, 0.7236, 0.6425], ["Mg", 0.9067, 0.3002, 0.2016], ["O", 0.5068, 0.2487, 0.8981], ["O", 0.5359, 0.3253, 0.6777], ["Mg", 0.4182, 0.2085, 0.7425], ["Mg", 0.2057, 0.6807, 0.2415], ["O", 0.1426, 0.9231, 0.415], ["O", 0.7187, 0.6887, 0.9089], ["O", 0.0813, 0.6434, 0.0948], ["Sc", 0.0294, 0.0869, 0.3865], ["Mg", 0.0382, 0.8384, 0.3098], ["Mg", 0.584, 0.083, 0.8873], ["Sc", 0.834, 0.1768, 0.9109], ["O", 0.3644, 0.7195, 0.3284], ["O", 0.6136, 0.4918, 0.0096], ["O", 0.1062, 0.3989, 0.4633], ["O", 0.9438, 0.9763, 0.2571], ["Sc", 0.7157, 0.9889, 0.6717], ["O", 0.3348, 0.3171, 0.3924], ["O", 0.3808, 0.4622, 0.9052], ["Mg", 0.4706, 0.8656, 0.8734], ["O", 0.1773, 0.8478, 0.1839], ["Mg", 0.0921, 0.5732, 0.4702], ["O", 0.1083, 0.1107, 0.5479], ["O", 0.515, 0.4935, 0.2837], ["Sc", 0.6903, 0.2552, 0.6296], ["O", 0.5437, 0.6893, 0.1461], ["O", 0.0657, 0.8108, 0.6818], ["O", 0.8557, 0.8168, 0.4286], ["Sc", 0.515, 0.0558, 0.1441], ["O", 0.8794, 0.0033, 0.9338], ["Mg", 0.9515, 0.5697, 0.1876], ["O", 0.6952, 0.1116, 0.5224], ["O", 0.1994, 0.5838, 0.6037], ["Mg", 0.1712, 0.348, 0.3098], ["O", 0.2477, 0.5054, 0.2609], ["Mg", 0.9598, 0.3683, 0.7641], ["O", 0.9328, 0.1957, 0.0692], ["O", 0.8625, 0.557, 0.0386], ["O", 0.1263, 0.0362, 0.0251], ["O", 0.6247, 0.8674, 0.3442], ["O", 0.9179, 0.5366, 0.7905], ["O", 0.9834, 0.7982, 0.922], ["O", 0.395, 0.0297, 0.4801], ["O", 0.5885, 0.8964, 0.5853], ["Mg", 0.3247, 0.6464, 0.8994], ["Mg", 0.1359, 0.7968, 0.0211], ["Mg", 0.7241, 0.2117, 0.367], ["Mg", 0.3479, 0.6694, 0.6235], ["O", 0.5116, 0.917, 0.0345], ["Mg", 0.0851, 0.2114, 0.9833], ["O", 0.1684, 0.1555, 0.298], ["O", 0.995, 0.21, 0.829], ["Sc", 0.364, 0.2784, 0.9948], ["O", 0.0454, 0.6646, 0.3301], ["O", 0.3124, 0.8319, 0.5781], ["Sc", 0.1632, 0.9242, 0.5937], ["Sc", 0.252, 0.4069, 0.5708], ["Mg", 0.2156, 0.4283, 0.8503], ["O", 0.1884, 0.3484, 0.0084], ["O", 0.6512, 0.5262, 0.7285], ["Mg", 0.7863, 0.8786, 0.2771], ["O", 0.778, 0.8246, 0.1114], ["O", 0.4318, 0.0225, 0.7909]]}, "structure_after_r2scan": {"lattice_angstrom": [[11.216, -0.06, -0.035], [-0.06, 11.297, 0.064], [-0.035, 0.064, 11.337]], "sites_fractional": [["O", 0.8454, 0.3495, 0.6342], ["O", 0.3246, 0.6374, 0.0737], ["O", 0.2966, 0.2391, 0.6221], ["O", 0.8844, 0.9533, 0.678], ["O", 0.4442, 0.7135, 0.7791], ["O", 0.7033, 0.1377, 0.7701], ["O", 0.8463, 0.4861, 0.4469], ["Sc", 0.649, 0.3135, 0.0588], ["Sc", 0.8191, 0.5458, 0.6309], ["Sc", 0.1435, 0.1888, 0.7092], ["O", 0.0367, 0.4143, 0.2007], ["O", 0.6308, 0.6177, 0.4581], ["O", 0.9629, 0.6344, 0.5694], ["O", 0.3984, 0.5224, 0.5395], ["Mg", 0.4331, 0.9467, 0.6284], ["O", 0.6294, 0.3453, 0.4521], ["Mg", 0.566, 0.0124, 0.4297], ["Mg", 0.3747, 0.5375, 0.3698], ["Sc", 0.4949, 0.3089, 0.3156], ["Sc", 0.1685, 0.4953, 0.0951], ["O", 0.6461, 0.8971, 0.8251], ["Sc", 0.0018, 0.9369, 0.8085], ["Sc", 0.4011, 0.8056, 0.1228], ["Mg", 0.0725, 0.6344, 0.7161], ["Mg", 0.5396, 0.4183, 0.8339], ["Sc", 0.7176, 0.651, 0.0928], ["Mg", 0.6854, 0.7844, 0.4934], ["Sc", 0.2753, 0.0258, 0.9056], ["O", 0.3872, 0.9522, 0.2371], ["Mg", 0.7669, 0.5112, 0.8976], ["Mg", 0.5573, 0.4721, 0.5697], ["Mg", 0.9421, 0.348, 0.483], ["Sc", 0.7854, 0.8528, 0.943], ["O", 0.9073, 0.2196, 0.3688], ["Sc", 0.6315, 0.7103, 0.7581], ["Sc", 0.4653, 0.5245, 0.1097], ["Mg", 0.5474, 0.7062, 0.3194], ["O", 0.4702, 0.3279, 0.1333], ["O", 0.5723, 0.1411, 0.299], ["O", 0.1528, 0.5898, 0.8747], ["Sc", 0.2306, 0.026, 0.1819], ["O", 0.2639, 0.2014, 0.8545], ["Mg", 0.9526, 0.0223, 0.0903], ["O", 0.7316, 0.3386, 0.223], ["O", 0.352, 0.1089, 0.0661], ["Mg", 0.9843, 0.6238, 0.9409], ["Sc", 0.7008, 0.4841, 0.3454], ["O", 0.7632, 0.3382, 0.9158], ["O", 0.1249, 0.3713, 0.7129], ["Mg", 0.3271, 0.8794, 0.3976], ["Mg", 0.9139, 0.8025, 0.5954], ["O", 0.7908, 0.6192, 0.2567], ["Mg", 0.8852, 0.6513, 0.4034], ["Mg", 0.2847, 0.1623, 0.4648], ["O", 0.6583, 0.1317, 0.0402], ["O", 0.2993, 0.8428, 0.9501], ["O", 0.1631, 0.01, 0.763], ["O", 0.7622, 0.7259, 0.6435], ["Mg", 0.9069, 0.2974, 0.2016], ["O", 0.5057, 0.2511, 0.8999], ["O", 0.5347, 0.3279, 0.6784], ["Mg", 0.4162, 0.2116, 0.7447], ["Mg", 0.2072, 0.6769, 0.2385], ["O", 0.1432, 0.9238, 0.4154], ["O", 0.7196, 0.6881, 0.909], ["O", 0.0795, 0.6457, 0.0967], ["Sc", 0.0307, 0.085, 0.3853], ["Mg", 0.0409, 0.8369, 0.3099], ["Mg", 0.5809, 0.0852, 0.8882], ["Sc", 0.8293, 0.1759, 0.9136], ["O", 0.365, 0.7162, 0.3281], ["O", 0.6097, 0.4921, 0.0088], ["O", 0.1105, 0.4029, 0.4613], ["O", 0.9467, 0.9752, 0.2558], ["Sc", 0.7155, 0.99, 0.6721], ["O", 0.3384, 0.3195, 0.3924], ["O", 0.3774, 0.4623, 0.9021], ["Mg", 0.47, 0.8652, 0.8731], ["O", 0.1813, 0.8463, 0.1843], ["Mg", 0.0932, 0.5763, 0.4768], ["O", 0.1093, 0.111, 0.546], ["O", 0.5189, 0.4944, 0.2846], ["Sc", 0.6878, 0.256, 0.6293], ["O", 0.5437, 0.6889, 0.1456], ["O", 0.0665, 0.8119, 0.6841], ["O", 0.8585, 0.8178, 0.4272], ["Sc", 0.516, 0.0557, 0.1446], ["O", 0.8782, 0.0032, 0.9316], ["Mg", 0.9505, 0.5685, 0.1894], ["O", 0.6935, 0.1118, 0.5241], ["O", 0.1993, 0.583, 0.6135], ["Mg", 0.1738, 0.3495, 0.3079], ["O", 0.256, 0.5004, 0.2482], ["Mg", 0.955, 0.3673, 0.7671], ["O", 0.9318, 0.1931, 0.0705], ["O", 0.8607, 0.5533, 0.0402], ["O", 0.1253, 0.0322, 0.0239], ["O", 0.6243, 0.8658, 0.3437], ["O", 0.9167, 0.5374, 0.7906], ["O", 0.9812, 0.7985, 0.9213], ["O", 0.3951, 0.0309, 0.4802], ["O", 0.5887, 0.8947, 0.5844], ["Mg", 0.3221, 0.6461, 0.8979], ["Mg", 0.1349, 0.7992, 0.0221], ["Mg", 0.7257, 0.21, 0.3701], ["Mg", 0.3492, 0.67, 0.6237], ["O", 0.5122, 0.919, 0.0332], ["Mg", 0.0833, 0.2072, 0.9818], ["O", 0.1698, 0.1558, 0.2959], ["O", 0.9918, 0.2077, 0.8292], ["Sc", 0.3619, 0.2797, 0.995], ["O", 0.0494, 0.6629, 0.3324], ["O", 0.3134, 0.8316, 0.5778], ["Sc", 0.1654, 0.9255, 0.5943], ["Sc", 0.2521, 0.408, 0.5742], ["Mg", 0.2113, 0.4275, 0.8496], ["O", 0.1848, 0.3461, 0.0071], ["O", 0.6519, 0.528, 0.7298], ["Mg", 0.7867, 0.8768, 0.2759], ["O", 0.7801, 0.824, 0.111], ["O", 0.432, 0.0241, 0.7904]]}, "run_times": ["r²SCAN and HSE06 on the channel's crystal in our DFT code (4 atoms): 11 s on 16 vCPUs (Intel Xeon).", "melt, quench and vibrations of the glass with PET-MAD, 6 runs (121 atoms): 1,260 to 1,463 s each on 4 vCPUs (Intel Xeon).", "r²SCAN relaxation of the glass in our DFT code, 6 runs (121 atoms): 121 to 938 s each on 16 vCPUs (AMD EPYC).", "levels of the glass in our DFT code, once with HSE06 and twice with dielectric-dependent PBE0, 6 runs (121 atoms): 305 to 726 s each on 16 vCPUs (AMD EPYC, Intel Xeon).", "melt and quench of the insulator on the channel with PET-MAD, 10 runs (298 atoms): 990 to 1,847 s each on 16 vCPUs (AMD EPYC, Intel Xeon).", "r²SCAN relaxation of the stack in our DFT code, 10 runs (388 atoms): 405 to 812 s each on 16 vCPUs (AMD EPYC, Intel Xeon)."]}